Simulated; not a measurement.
{"formula": "NbN", "space_group": "Fm-3m", "property": "optical response and colour of a metal", "method": {"name": "r²SCAN", "program": "dft", "known_error": "In our tests on 21 metals, its reflectance near 633 nm missed the measured one by 4 percentage points in the median, but by 19 to 28 in copper, TiN and AuAl₂, and in an earlier test by 38 in VN."}, "notes": ["The spectrum is that of independent particles, without local fields or spin–orbit coupling. The free electrons' damping isn't calculated, but taken as 0.1 eV. The transitions between bands are smeared by 0.1 eV, and their lifetimes, which would smooth peaks and dips, are left out.", "A reflectance is a flat surface's at normal incidence, and the colour is that of its mirror reflection in daylight. They and ε are means over polarisations. The film is free-standing and has that mean ε, and the sunlight is AM1.5G. The sphere is far smaller than the wavelength, and a value for a range is a mean over photon energy.", "The lowest plasmon is taken as the first energy at which ε₁ rises through zero with an ε₂ under 2, or under 5 if that zero is sharp. The strongest peak of energy loss can lie far higher. Over 8 eV ε₁ often grazes zero, so the plasmon can be many eV wide, and another zero could have counted. Its energy hasn't been tested against measurement.", "The remaining notes are on the crystal's structure and ground state.", "A real form can lie above another if it is made at high pressure or temperature. DFT can also misrank two forms, as r²SCAN puts rutile above anatase, and hcp Co above bcc."], "caution": "The crystal's structure or ground state is in some doubt; see the notes after the results.", "structure": {"cell": {"a": 4.411}, "sites": [["Nb", "4a", 0, 0, 0], ["N", "4b", 0.5, 0.5, 0.5]], "relaxed_in": "r²SCAN", "starting_structure": "a measured one from the Crystallography Open Database"}, "values": {"unscreened_plasma_energy_of_free_electrons_eV": 10.01, "lowest_plasmon_eV": 16.24, "interband_onset_eV": null, "reflectance_percent": {"450 nm": 87, "550 nm": 89, "633 nm": 90, "650 nm": 91}, "permittivity_at_633_nm": {"ε1": -24, "ε2": 6.8}, "interband_ε2": {"0.5 eV": 59, "0.75 eV": 24, "1 eV": 12, "1.25 eV": 8.1, "1.5 eV": 6.2, "2 eV": 5.5, "3 eV": 1.8, "5 eV": 4.9}, "plasmonic_quality_−ε1/ε2_at_633_nm": 3.6, "colour_CIELAB": {"L*": 96, "a*": -1, "b*": 2, "C*": 2}, "sunlight_absorbed_by_an_opaque_piece_percent": 10, "daylight_through_a_10_nm_film_percent": 33, "absorption_of_a_small_sphere_in_water_um2_per_um3": {"400 to 700 nm": 15, "700 to 1350 nm": 0.65}, "mean_interband_ε2_from_800_to_2500_nm": 18}, "measured": ["Measured on NbN (Fm-3m): plasma energy 9.15 eV (film, Drude-Lorentz fit to a published dielectric function).", "Measured on NbN (Fm-3m): plasma energy 7.17 eV (film, 295 K, Drude-Lorentz fit to published optical spectra).", "Measured on NbN (Fm-3m): plasma energy 8.89 eV (film, Drude-Lorentz fit to a published dielectric function)."], "ground_state": {"method": "r²SCAN", "program": "dft", "energy_above_hull_meV_per_atom": 231, "magnetic_order": "none"}, "notes_on_the_results": {"notes": ["The mean ε₁ first rises through zero at 3.73 eV, but with an ε₂ of 3.1 that is too damped to count as a plasmon. With such a loss a zero counts only if its width is under a fifth of its energy, and this one's is 1.25 eV. The lowest zero that is sharp, or has little loss, is the plasmon at 16.24 eV.", "Up to 8 eV, the mean ε₂ of the transitions between bands has a local peak of 7.7 at 5.8 eV. It is already over 1 at 0.3 eV, the lowest energy that is looked at, so no onset is given. A clear window, in which it stays under 1 just above the plasmon, is looked for only where the plasmon lies under 5 eV.", "Between 0.5 and 5 eV, a small sphere of it in water absorbs with its most prominent peak at 3.30 eV, where its cross-section for each volume is 159 μm² per μm³ and ε is −3.5 + 2.2i. The sphere's plasmon needs ε₁ near −3.5 and a small ε₂.", "The remaining notes are on the crystal's structure and ground state.", "The crystal lies 231 meV per atom above another structure of this formula, one built by analogy with a form of TaN, in space group P-62m.", "Another structure of this formula, one from the Materials Project in space group P-6m2, lies 225 meV per atom below the crystal."]}, "run_times": {"this_property": ["r²SCAN single point with independent-particle optics (2 atoms, 14×14×14 k-mesh, 14 empty bands): 15 s on 4 vCPUs (AMD EPYC)."]}}